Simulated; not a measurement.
{"formula": "CeNiC2", "space_group": "Amm2", "property": "relaxed structure and ground state", "method": {"name": "B3LYP", "program": "dft", "in_general": "The crystal is relaxed with density functional theory in a plane-wave PAW code, using B3LYP, a hybrid functional that was fitted to molecules, with a fifth of exact exchange, with spin. DFT starts from a learned potential's guess (PET-MAD or PET-OMat) where that lies near the starting structure, and from the starting structure too where the guess goes far. A few collinear magnetic orders are tried wherever a moment survives, and the relaxation keeps the starting symmetry unless such an order lowers it. All this is at 0 K, for perfectly ordered crystals, without zero-point energy, spin–orbit coupling, a Hubbard U or long-range dispersion forces. Here r²SCAN relaxes each crystal first and searches its magnetic orders. B3LYP then relaxes it again on a coarser k-mesh, and its energy is corrected to the usual mesh by the change that r²SCAN shows between the two. In HSE06, where we tested it, that leaves an error of about 2 meV per atom in an insulator, and up to 20 in a metal. Where both functionals give a crystal no moments and a gap of over 0.15 eV, and r²SCAN shows that the coarser mesh displaces its structure, that is corrected in the same way.", "caveats": ["Elemental Ni's magnetic order and energy are in doubt, since its d orbitals have several states. In our tests in HSE06, a ferromagnet of lower symmetry lay 0.05 eV per atom below the cubic one that was compared.", "Elemental Ce has several states of the f electrons in B3LYP, and we haven't checked that the lowest is found. So a formation energy is less sure than usual."]}, "notes": ["Ce's 4f electrons are in the valence. Functionals often place such levels poorly, and we haven't tested B3LYP on them.", "B3LYP began from r²SCAN's result, and ran on a coarser k-mesh. Its energy is corrected to the usual mesh by the change that r²SCAN shows between the two, which in a metal leaves it uncertain by 5 to 20 meV per atom.", "Elemental Ni's magnetic order and energy are in doubt, since its d orbitals have several states. In our tests in HSE06, a ferromagnet of lower symmetry lay 0.05 eV per atom below the cubic one that was compared.", "Elemental Ce has several states of the f electrons in B3LYP, and we haven't checked that the lowest is found. So a formation energy is less sure than usual."], "values": {"volume_Å3_per_atom": 14.01, "density_g_per_cm3": 6.6, "formation_energy_eV_per_atom": -0.347, "band_gap_eV": 0.0, "magnetic_order": "ferromagnetic", "net_spin_moment_μB_per_formula_unit": 1.07, "largest_atomic_spin_moment_μB": 0.98}, "structure": {"cell": {"a": 3.95, "b": 4.568, "c": 6.212}, "sites": [["Ce", "2a", 0, 0, 0], ["Ni", "2b", 0.5, 0, 0.3892], ["C", "4e", 0.5, 0.1465, 0.6974]], "relaxed_in": "B3LYP", "starting_structure": "a calculated one from the Materials Project", "before_relaxation": {"space_group": "Amm2", "cell": {"a": 3.863, "b": 4.509, "c": 6.059}, "sites": [["Ce", "2a", 0, 0, 0], ["Ni", "2b", 0.5, 0, 0.3945], ["C", "4e", 0.5, 0.1526, 0.7037]]}}, "notes_on_the_results": {"notes": ["Relaxed CeNiC₂: space group Amm2, 4 atoms in the primitive cell, 14.01 Å³ per atom, 6.60 g/cm³", "Neighbours: Ce has 8 C (4 at 2.81 and 4 at 2.83 Å), 6 Ni (4 at 3.10 and 2 at 3.12 Å) and 6 Ce (4 at 3.86 and 2 at 3.95 Å). Ni has 4 C (2 at 2.01 and 2 at 2.03 Å) and 6 Ce (4 at 3.10 and 2 at 3.12 Å). C has 1 C at 1.34 Å, 2 Ni at 2.01 and 2.03 Å and 4 Ce (2 at 2.81 and 2 at 2.83 Å). The shortest Ni–Ni distance is 3.86 Å.", "Formation energy: −0.347 eV per atom, from double hcp Ce (space group P6_3/mmc, ferromagnetic in the lowest state that our search found in B3LYP; B3LYP puts this form 18 meV per atom lower than fcc Ce), ferromagnetic fcc Ni (space group Fm-3m) and graphite (space group P6_3/mmc).", "Magnetism: undecided, since the states that were compared may fill their orbitals differently. The results here are for the one that ends lowest, which is ferromagnetic, with a net moment of 1.07 μB per formula unit (μ₀M = 0.222 T). That doubt is from r²SCAN's search. The moments within atomic spheres, whose radii are about 0.4 of each atom's shortest bond and so grow with it, are Ce 0.98 μB. r²SCAN searched the magnetic orders from ten collinear starts, and its best with opposed spins was then relaxed in B3LYP too. In B3LYP that lies 1.6 meV per Ce above parallel spins, give or take 80 on these k-meshes, which is too little to rank them.", "r²SCAN had relaxed the crystal to 13.18 Å³ per atom.", "Band gap (B3LYP): none, so it is a metal."]}, "run_times": {"this_calculation": ["r²SCAN single point, 14 runs: from 17 s (4 atoms, 576 k-points, light settings) to 7.1 min (8 atoms, 300 k-points, spin-polarised, light settings) on 4 vCPUs, summing to 22 min.", "r²SCAN single point, 6 runs (spin-polarised): from 16 s (16 atoms, 144 k-points, light settings) to 6.3 min (4 atoms, 4,050 k-points) on 16 vCPUs, summing to 12 min.", "r²SCAN relaxation (4 atoms, 672 k-points, spin-polarised, 7 steps): 2.9 min on 4 vCPUs (AMD EPYC).", "r²SCAN relaxation, 2 runs (spin-polarised): 43 s (8 atoms, 360 k-points, 6 steps) and 5.2 min (4 atoms, 4,032 k-points, 10 steps) on 16 vCPUs (AMD EPYC).", "B3LYP single point, 4 runs (spin-polarised): from 4.5 min (4 atoms, 8×8×8 k-mesh) to 12 min (8 atoms, 256 k-points) on 16 vCPUs, summing to 35 min.", "PBEsol+U single point, 4 runs (spin-polarised): from 4 s (4 atoms, 48 k-points) to 8 s (8 atoms, 32 k-points) on 4 vCPUs (AMD EPYC), summing to 21 s.", "PBEsol+U search for the lowest filling of the orbitals, 2 runs (spin-polarised, light settings): 6 s (4 atoms, 48 k-points) and 14 s (8 atoms, 32 k-points) on 4 vCPUs (AMD EPYC).", "B3LYP relaxation, 2 runs (spin-polarised, 7 steps): 29 min (4 atoms, 8×8×8 k-mesh) and 84 min (8 atoms, 256 k-points) on 16 vCPUs.", "Together these used 46 vCPU-hours."]}}